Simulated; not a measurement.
{"formula": "Y3Co2Cu", "space_group": "P4/mmm", "property": "orbital make-up of the electronic states", "method": {"name": "r²SCAN, with Löwdin's projections of the states", "program": "our DFT code", "known_error": "In our tests on 61 crystals, our DFT code and VASP agreed within 0.05 eV on a centre and 1 point on a share nine times in ten, but another choice of orbitals often changes a share by 10 to 60% of itself, and typically moves a centre by 0.1 eV, or by 0.3 for an early metal's d and 0.7 for a metal's p."}, "notes": ["Our DFT code projects the states on free atoms' orbitals, made orthogonal by Löwdin's method, and our own script averages over energy, so counts and shares are approximate.", "A shell's centre is the mean energy of the middle 80% of its filled states, over all its element's atoms, and its marks are the means around their 10% and 90% points. Its count includes its share of the bonds, so a formally empty shell has one too.", "Energies are from the Fermi level, and states are counted down to −12 eV, or −17 for Y 4d. A shell may have gaps between its marks, so its centre is a mean and needn't be a level. Weight in a distant band can pull a mark far out, and the centre too.", "Densities of states are of both spins, and are converged to about 5%, except beside narrow peaks and in dips. Those at the Fermi level are averaged over about 0.1 eV, so beside a steep edge they take in its tail.", "The rest of the states lies in shells that aren't named, such as most elements' outer s, or in no orbital, as between the atoms. Most metals' empty p shells aren't projected on, so their neighbours' counts and shares take in part of that weight.", "The d shell of Y is wide enough to take in part of the neighbours' states, so its weight in the filled states and at the Fermi level can be too high.", "The remaining notes are on the crystal's structure and ground state.", "r²SCAN puts the magnetic metals Cr, Fe and Co too low in energy beside many of their compounds, so one that has been made can seem unstable, most of all where that element is among its competing phases.", "r²SCAN can give a metal moments that are too large, or that the real one lacks, and can choose the wrong order."], "values": {"filled_shells": {"Y 4d": {"electrons_per_atom": 2.3, "centre_eV": -1.8, "lower_mark_eV": -3.6, "upper_mark_eV": -0.4}, "Co 3d": {"electrons_per_atom": 7.8, "centre_eV": -1.75, "lower_mark_eV": -2.9, "upper_mark_eV": -0.8}, "Cu 3d": {"electrons_per_atom": 9.7, "centre_eV": -3.11, "lower_mark_eV": -3.5, "upper_mark_eV": -2.6}}, "states_at_the_fermi_level_per_eV_per_atom": 0.51, "mean_states_per_eV_per_atom_in_ranges_from_the_fermi_level": {"−1.5 to 0 eV": 1.17, "−0.3 to 0 eV": 0.52, "0 to 0.3 eV": 0.53, "0 to 1.5 eV": 0.55}, "shares_at_the_fermi_level_percent": {"Y 4d": 53, "Co 3d": 14, "Cu 3d": 3, "the rest": 29}, "states_at_the_fermi_level_per_eV_per_atom_of_its_element": {"Y 4d": 0.55, "Co 3d": 0.21, "Cu 3d": 0.1}}, "structure": {"cell": {"a": 3.405, "c": 10.334}, "sites": [["Y", "1a", 0, 0, 0], ["Y", "2g", 0, 0, 0.3249], ["Co", "2h", 0.5, 0.5, 0.1676], ["Cu", "1d", 0.5, 0.5, 0.5]], "relaxed_in": "r²SCAN", "starting_structure": "a calculated one from the Alexandria database"}, "ground_state": {"method": "r²SCAN", "program": "our DFT code", "energy_above_hull_meV_per_atom": 16, "magnetic_order": "antiferromagnetic"}, "notes_on_the_results": {"notes": ["Within 1.5 eV of the Fermi level the density of states, per eV and atom and averaged over about 0.1 eV, is highest (1.88) at −0.85 eV. Within 1.5 eV of the Fermi level it is lowest (0.42) at +0.65 eV."]}, "run_times": {"this_property": ["Our DFT code, r²SCAN single point with density of states (12 atoms, 300 k-points, 1,444-point k-mesh for the density of states, spin-polarised): 73 s on 16 vCPUs (AMD EPYC)."]}}